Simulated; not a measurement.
{"material": "amorphous Mg₀.₅Si₀.₅O₁.₂₉N₀.₁₄ on monolayer WS₂", "family": "amorphous insulators on monolayer channels", "design": {"channel": "WS2", "host": "Si", "guest": "Mg", "share": 0.5, "nitrogen": 0.1}, "what": "one periodic stack of amorphous Mg₀.₅Si₀.₅O₁.₂₉N₀.₁₄ and monolayer WS₂, with two interfaces", "formula": "Mg28W12H8N8O76S24Si28", "method": "A stack is periodic, with one perfect trigonal prismatic sheet of 12 formula units between the two faces of a film of the insulator. The film was melted and quenched alone by the learned potential PET-MAD, with every mass set to 25 u, and four hydrogens on each face, which extra anions balance (two H₂O in an oxide). Restraints kept it within 21 Å, the anions apart, and each hydrogen on an anion near its face. That potential, with D3's dispersion, laid the sheet on the film and set the stack's height. Then r²SCAN+rVV10 relaxed its atoms for up to about eight steps at Γ, and r²SCAN at one other k-point lined up the sheet and the film's middle by the potentials at their atoms. The insulator's edges are medians over 6 cells of the glass alone, which PET-MAD quenched and r²SCAN relaxed. They are from PBE0 with 1/ε∞ of exact exchange, in one snapshot of PET-MAD's zero-point and 300 K vibrations. The sheet is cut from the 2H crystal, as r²SCAN+rVV10 relaxes that. Its edges are the free sheet's in HSE06, each moved as spin–orbit coupling moves r²SCAN's. The code is our DFT code, but for the crystal, the spin–orbit shifts and the glass's ε∞, which are VASP's.", "check_against_measurements": {"summary": "This method failed its check, against 20 barriers for holes by photoemission on MoS₂ and WS₂ of one or more layers. A change of insulator was 1.31 eV off (root mean square), where 0.5 was allowed and predicting no change gives 1.28. The values were 1.0 eV off, and the worst, one each of TiO₂ and ZnO, 2.5 eV. Three changes of channel on silica were 0.95 eV off, against 0.57. Six conduction edges by internal photoemission were from 0.4 eV too low to 1.4 eV too high. These figures are from before hydrogen was tethered to the anions in the melt. The channel's gap, which the barrier for electrons subtracts, is unchecked, as are the density, the permittivity and the bonds.", "properties": {}}, "caveats": ["The barriers rest on the dipoles of the film's faces, which the potential and the assumed amount of hydrogen set, and the standard errors leave that out. The potential feels no long-range field, and nothing keeps a film unpolarised. So a stack's barriers are for the film's middle, between faces whose own can differ by 2 eV. An insulator that is grown on a sheet may meet it quite differently, and its screening of the sheet's gap isn't included.", "A stack has a gap if r²SCAN gives it over 0.3 eV at its one k-point. The others are averaged in, and the mean is unsound if they are the majority.", "By our own rule, a cell is partly crystallised if its cations' strongest Bragg peak is over half a perfect crystal's. Glassy ones have 0.15 to 0.4 of it, and some lie between.", "The hybrid's gaps of these glasses can miss those of real films by about 2 eV either way. Silica's is 9.9 eV against a measured 8.9 (Afanas'ev and Stesmans, 2000).", "The quick quench leaves defects in some films, such as molecules of water, or silicon with under four anions."], "against_photoemission": "This very pair wasn't compared. In the check's SiO₂ on monolayer WS₂, the barrier for holes is 0.97 eV above one group's measured value. In the check's SiO₂ on multilayer WS₂, the insulator's conduction edge over the channel's valence edge is 0.59 eV above one group's measured value, and the barrier for holes is 0.85 eV above one group's measured value. Nitrogen moves the valence edge, and this design may miss by another amount.", "this_stack": {"electron_barrier_ev": 1.93, "hole_barrier_ev": 2.684, "r2scan_gap_at_one_k_point_ev": 2.117}, "mean_of_all_stacks": {"electron_barrier_ev": 1.965, "hole_barrier_ev": 2.645, "percent_with_a_gap": 87.5}, "partly_crystallised": false, "strongest_bragg_peak_of_the_cations": 0.19, "closest_pair_across_without_hydrogen": {"atoms": "S–O", "angstrom": 2.95}, "hydrogens_on_no_anion": 0, "oxygens_with_two_or_more_hydrogens": 1, "silicons_with_under_four_anions": 0, "quench_ps": 14.4, "structure_from_learned_potential": {"lattice_angstrom": [[10.97, 0.0, 0.0], [-5.485, 9.5, 0.0], [0.0, 0.0, 25.479]], "sites_fractional": [["W", 0.1749, 0.6566, 0.0474], ["S", 0.8417, 0.3228, 0.9868], ["S", 0.8411, 0.3243, 0.1093], ["W", 0.339, 0.9878, 0.0479], ["S", 0.0084, 0.6569, 0.9855], ["S", 0.008, 0.6567, 0.1085], ["W", 0.1742, 0.1565, 0.0482], ["S", 0.8418, 0.8235, 0.9868], ["S", 0.8412, 0.8234, 0.1091], ["W", 0.341, 0.4899, 0.0477], ["S", 0.0076, 0.1566, 0.9868], ["S", 0.0075, 0.1566, 0.1095], ["W", 0.5071, 0.8228, 0.0478], ["S", 0.1747, 0.4893, 0.9865], ["S", 0.1752, 0.4909, 0.1093], ["W", 0.5078, 0.3234, 0.0485], ["S", 0.1745, 0.991, 0.9864], ["S", 0.1741, 0.9898, 0.1094], ["W", 0.675, 0.6569, 0.0478], ["S", 0.3417, 0.3232, 0.9868], ["S", 0.3415, 0.3237, 0.1091], ["W", 0.8417, 0.99, 0.048], ["S", 0.5085, 0.6568, 0.9865], ["S", 0.5076, 0.6564, 0.1089], ["W", 0.675, 0.1573, 0.0481], ["S", 0.3416, 0.8231, 0.9862], ["S", 0.3408, 0.8225, 0.1092], ["W", 0.8416, 0.4899, 0.0474], ["S", 0.5062, 0.1556, 0.9881], ["S", 0.5069, 0.1549, 0.1085], ["W", 0.0086, 0.8238, 0.0475], ["S", 0.674, 0.4896, 0.9868], ["S", 0.6752, 0.4906, 0.1091], ["W", 0.0081, 0.3234, 0.0482], ["S", 0.6743, 0.9908, 0.9872], ["S", 0.6743, 0.9903, 0.1088], ["Mg", 0.6879, 0.8853, 0.3007], ["Mg", 0.1329, 0.1999, 0.7876], ["O", 0.1231, 0.9845, 0.3389], ["O", 0.2645, 0.8686, 0.3086], ["Si", 0.6968, 0.4654, 0.401], ["Mg", 0.9447, 0.3857, 0.793], ["Si", 0.5967, 0.1483, 0.8465], ["O", 0.3781, 0.0491, 0.3894], ["Mg", 0.9033, 0.8667, 0.8494], ["O", 0.73, 0.9733, 0.6746], ["Mg", 0.089, 0.0716, 0.6511], ["Si", 0.4638, 0.2649, 0.7734], ["O", 0.0989, 0.3099, 0.4206], ["N", 0.1963, 0.6831, 0.6426], ["O", 0.5157, 0.91, 0.3179], ["O", 0.3631, 0.519, 0.4215], ["O", 0.8975, 0.6037, 0.5422], ["O", 0.5152, 0.2648, 0.2125], ["Mg", 0.8427, 0.2121, 0.6807], ["N", 0.4419, 0.0096, 0.8596], ["O", 0.4694, 0.1647, 0.58], ["O", 0.2227, 0.9936, 0.6512], ["Mg", 0.3308, 0.2769, 0.5082], ["Si", 0.2651, 0.361, 0.3964], ["O", 0.2636, 0.2632, 0.6268], ["Si", 0.3962, 0.8262, 0.4945], ["O", 0.5547, 0.4389, 0.7692], ["O", 0.4043, 0.9629, 0.5218], ["Si", 0.106, 0.6176, 0.4378], ["O", 0.8166, 0.0866, 0.2855], ["O", 0.0777, 0.8564, 0.8553], ["O", 0.9373, 0.0528, 0.8131], ["O", 0.4659, 0.1966, 0.4806], ["Mg", 0.9272, 0.3251, 0.3988], ["O", 0.7463, 0.998, 0.5721], ["Si", 0.999, 0.7501, 0.5094], ["O", 0.3377, 0.7103, 0.2505], ["Mg", 0.3925, 0.3307, 0.2788], ["O", 0.7524, 0.6865, 0.8252], ["O", 0.9332, 0.3664, 0.3156], ["Si", 0.276, 0.0084, 0.3345], ["Si", 0.5422, 0.5291, 0.59], ["Mg", 0.3892, 0.7244, 0.6159], ["Mg", 0.1156, 0.2639, 0.5785], ["O", 0.2058, 0.5889, 0.736], ["O", 0.2694, 0.7182, 0.4565], ["O", 0.0988, 0.5809, 0.3745], ["O", 0.2839, 0.3774, 0.3336], ["O", 0.9699, 0.4276, 0.6797], ["O", 0.2251, 0.4072, 0.517], ["O", 0.6757, 0.583, 0.3694], ["Si", 0.788, 0.2, 0.3106], ["Si", 0.2529, 0.552, 0.7972], ["O", 0.9008, 0.8961, 0.6313], ["O", 0.1266, 0.8282, 0.5502], ["O", 0.2107, 0.6424, 0.8347], ["Mg", 0.8229, 0.4222, 0.5047], ["O", 0.4472, 0.9933, 0.2328], ["Si", 0.5265, 0.1339, 0.5263], ["O", 0.863, 0.1991, 0.7542], ["O", 0.8359, 0.4647, 0.3798], ["O", 0.4699, 0.8205, 0.6887], ["O", 0.3129, 0.4074, 0.2308], ["O", 0.9625, 0.6355, 0.2965], ["O", 0.5294, 0.904, 0.4518], ["Si", 0.8295, 0.9917, 0.6241], ["Mg", 0.5577, 0.0099, 0.382], ["O", 0.6004, 0.4688, 0.2743], ["Mg", 0.5323, 0.2608, 0.6467], ["Mg", 0.6111, 0.7409, 0.8329], ["O", 0.1658, 0.1163, 0.5416], ["Si", 0.139, 0.5362, 0.6764], ["O", 0.2615, 0.9322, 0.7499], ["O", 0.902, 0.4916, 0.8519], ["O", 0.5823, 0.2282, 0.7934], ["O", 0.7353, 0.8749, 0.8834], ["O", 0.6794, 0.6796, 0.5819], ["Mg", 0.539, 0.6487, 0.3882], ["O", 0.1389, 0.0919, 0.7252], ["O", 0.4911, 0.4636, 0.5317], ["Mg", 0.2619, 0.9851, 0.8277], ["O", 0.96, 0.1527, 0.6334], ["Mg", 0.9797, 0.8154, 0.306], ["Mg", 0.7603, 0.6918, 0.6541], ["Mg", 0.4091, 0.5725, 0.4965], ["Si", 0.8367, 0.4573, 0.6906], ["N", 0.699, 0.1931, 0.5169], ["O", 0.5276, 0.6486, 0.3114], ["O", 0.4139, 0.5507, 0.6164], ["O", 0.8723, 0.5988, 0.6589], ["Mg", 0.7526, 0.5211, 0.8083], ["Mg", 0.9972, 0.0319, 0.4978], ["Si", 0.0802, 0.3543, 0.4838], ["O", 0.608, 0.714, 0.467], ["N", 0.9691, 0.2141, 0.5201], ["Si", 0.6627, 0.8708, 0.445], ["O", 0.6682, 0.9187, 0.7722], ["N", 0.427, 0.6014, 0.7963], ["O", 0.7912, 0.0022, 0.4743], ["Si", 0.3896, 0.8594, 0.276], ["O", 0.6555, 0.2855, 0.8872], ["Mg", 0.0722, 0.6803, 0.8635], ["Si", 0.9603, 0.5241, 0.3341], ["O", 0.5683, 0.4457, 0.6352], ["Si", 0.3155, 0.4111, 0.6542], ["O", 0.7345, 0.1256, 0.8406], ["Si", 0.6556, 0.6133, 0.3036], ["O", 0.3857, 0.1448, 0.2962], ["O", 0.134, 0.3831, 0.8002], ["N", 0.2994, 0.2452, 0.4265], ["O", 0.32, 0.194, 0.807], ["O", 0.79, 0.7658, 0.2915], ["Mg", 0.3331, 0.5471, 0.281], ["O", 0.6757, 0.8632, 0.3836], ["O", 0.1718, 0.4195, 0.6506], ["O", 0.4169, 0.734, 0.5382], ["O", 0.7489, 0.1704, 0.3741], ["O", 0.6202, 0.8334, 0.2224], ["N", 0.0111, 0.4585, 0.469], ["Si", 0.7939, 0.1115, 0.5226], ["Mg", 0.7212, 0.6495, 0.5081], ["N", 0.6245, 0.6909, 0.7117], ["O", 0.7176, 0.3019, 0.6697], ["Si", 0.6156, 0.8406, 0.7134], ["O", 0.6615, 0.2163, 0.2829], ["Si", 0.5002, 0.5529, 0.748], ["Mg", 0.2908, 0.7949, 0.7129], ["O", 0.0377, 0.715, 0.451], ["O", 0.4177, 0.1927, 0.7133], ["O", 0.5642, 0.3112, 0.3878], ["O", 0.8453, 0.4756, 0.753], ["Si", 0.2555, 0.0463, 0.7119], ["Si", 0.4221, 0.2029, 0.4193], ["O", 0.3654, 0.4318, 0.7136], ["Si", 0.8042, 0.0693, 0.7956], ["Mg", 0.2582, 0.0164, 0.5749], ["O", 0.7162, 0.4947, 0.4626], ["Mg", 0.0342, 0.6877, 0.6082], ["Si", 0.5108, 0.1521, 0.2546], ["O", 0.9103, 0.8281, 0.4971], ["H", 0.5821, 0.3624, 0.2243], ["H", 0.6514, 0.912, 0.1986], ["H", 0.334, 0.4202, 0.194], ["H", 0.5174, 0.7789, 0.2194], ["H", 0.5971, 0.2636, 0.9181], ["H", 0.8451, 0.432, 0.8806], ["H", 0.7372, 0.9562, 0.898], ["H", 0.4376, 0.9265, 0.8784]]}, "structure_after_r2scan": {"lattice_angstrom": [[10.97, 0.0, 0.0], [-5.485, 9.5, 0.0], [0.0, 0.0, 25.479]], "sites_fractional": [["W", 0.2016, 0.6564, 0.045], ["S", 0.8675, 0.3232, 0.9836], ["S", 0.8688, 0.3248, 0.1071], ["W", 0.367, 0.9891, 0.0456], ["S", 0.0353, 0.6575, 0.9831], ["S", 0.035, 0.6569, 0.1065], ["W", 0.2011, 0.1565, 0.0452], ["S", 0.8687, 0.8239, 0.9835], ["S", 0.8681, 0.8234, 0.107], ["W", 0.3677, 0.4901, 0.0448], ["S", 0.0344, 0.1564, 0.9834], ["S", 0.0348, 0.157, 0.1068], ["W", 0.534, 0.823, 0.0454], ["S", 0.2009, 0.4896, 0.9832], ["S", 0.2011, 0.49, 0.1067], ["W", 0.5346, 0.3236, 0.0457], ["S", 0.2017, 0.9903, 0.9835], ["S", 0.2009, 0.9901, 0.1072], ["W", 0.7015, 0.6574, 0.0451], ["S", 0.3682, 0.3231, 0.9835], ["S", 0.3675, 0.3235, 0.1066], ["W", 0.8684, 0.99, 0.0453], ["S", 0.5347, 0.6573, 0.9834], ["S", 0.5341, 0.656, 0.1067], ["W", 0.7015, 0.158, 0.0459], ["S", 0.3679, 0.8233, 0.9836], ["S", 0.3672, 0.8223, 0.1072], ["W", 0.868, 0.4903, 0.0451], ["S", 0.5334, 0.1555, 0.9849], ["S", 0.534, 0.1559, 0.1069], ["W", 0.0348, 0.824, 0.0451], ["S", 0.7011, 0.4907, 0.9838], ["S", 0.7017, 0.4907, 0.107], ["W", 0.0346, 0.3235, 0.0451], ["S", 0.7009, 0.9919, 0.9849], ["S", 0.7015, 0.9906, 0.1068], ["Mg", 0.6795, 0.8859, 0.3009], ["Mg", 0.1275, 0.1977, 0.7892], ["O", 0.1139, 0.9846, 0.3388], ["O", 0.257, 0.8704, 0.3091], ["Si", 0.6892, 0.4669, 0.4011], ["Mg", 0.9463, 0.3861, 0.7932], ["Si", 0.5903, 0.1479, 0.8444], ["O", 0.3693, 0.0505, 0.3896], ["Mg", 0.8988, 0.8618, 0.8503], ["O", 0.7243, 0.9712, 0.6758], ["Mg", 0.0796, 0.0697, 0.6524], ["Si", 0.4574, 0.2597, 0.7717], ["O", 0.0909, 0.3106, 0.4213], ["N", 0.1907, 0.6812, 0.6444], ["O", 0.5077, 0.9107, 0.3188], ["O", 0.3541, 0.5204, 0.4215], ["O", 0.8885, 0.6049, 0.5439], ["O", 0.5058, 0.2623, 0.211], ["Mg", 0.835, 0.2104, 0.6817], ["N", 0.4382, 0.0138, 0.8634], ["O", 0.461, 0.1634, 0.5809], ["O", 0.2091, 0.987, 0.6519], ["Mg", 0.3224, 0.2776, 0.5085], ["Si", 0.2563, 0.3622, 0.3968], ["O", 0.257, 0.2611, 0.6274], ["Si", 0.3882, 0.8259, 0.4949], ["O", 0.5517, 0.4333, 0.7694], ["O", 0.3962, 0.9629, 0.5216], ["Si", 0.0973, 0.6174, 0.4388], ["O", 0.8064, 0.0875, 0.2849], ["O", 0.0756, 0.8566, 0.8563], ["O", 0.9312, 0.0506, 0.8154], ["O", 0.4576, 0.1965, 0.4811], ["Mg", 0.9199, 0.3257, 0.3989], ["O", 0.7381, 0.9981, 0.573], ["Si", 0.9915, 0.7505, 0.511], ["O", 0.329, 0.7119, 0.251], ["Mg", 0.3808, 0.3313, 0.2793], ["O", 0.7478, 0.6762, 0.8302], ["O", 0.9253, 0.3673, 0.3155], ["Si", 0.2675, 0.0098, 0.3347], ["Si", 0.5351, 0.5299, 0.5905], ["Mg", 0.3838, 0.7241, 0.6171], ["Mg", 0.1091, 0.2638, 0.5793], ["O", 0.2028, 0.5853, 0.7376], ["O", 0.2612, 0.7177, 0.4572], ["O", 0.0903, 0.5807, 0.3754], ["O", 0.2729, 0.3782, 0.3338], ["O", 0.9646, 0.4269, 0.6833], ["O", 0.2174, 0.4062, 0.5172], ["O", 0.6651, 0.5825, 0.3694], ["Si", 0.7794, 0.2015, 0.3105], ["Si", 0.2529, 0.5505, 0.7987], ["O", 0.8938, 0.8945, 0.6312], ["O", 0.12, 0.8286, 0.5514], ["O", 0.2155, 0.6461, 0.8354], ["Mg", 0.8144, 0.4236, 0.5058], ["O", 0.4397, 0.9943, 0.2335], ["Si", 0.5176, 0.1334, 0.5268], ["O", 0.8605, 0.1978, 0.7552], ["O", 0.8283, 0.4678, 0.3791], ["O", 0.4655, 0.8189, 0.6907], ["O", 0.306, 0.4111, 0.2306], ["O", 0.9593, 0.6371, 0.2955], ["O", 0.5211, 0.9029, 0.4519], ["Si", 0.8215, 0.9897, 0.6247], ["Mg", 0.5496, 0.0119, 0.3828], ["O", 0.5888, 0.4678, 0.2743], ["Mg", 0.5284, 0.2625, 0.6469], ["Mg", 0.6066, 0.7306, 0.8364], ["O", 0.1581, 0.1169, 0.5418], ["Si", 0.1337, 0.5343, 0.6781], ["O", 0.2566, 0.932, 0.7508], ["O", 0.9108, 0.4917, 0.8536], ["O", 0.5684, 0.2087, 0.788], ["O", 0.7306, 0.8711, 0.8855], ["O", 0.6697, 0.6825, 0.5824], ["Mg", 0.5297, 0.6504, 0.3885], ["O", 0.1301, 0.0887, 0.7264], ["O", 0.4841, 0.4642, 0.5322], ["Mg", 0.2595, 0.9867, 0.829], ["O", 0.9519, 0.1514, 0.6338], ["Mg", 0.971, 0.8148, 0.3057], ["Mg", 0.7529, 0.6883, 0.6546], ["Mg", 0.4008, 0.5723, 0.4969], ["Si", 0.8319, 0.4576, 0.6938], ["N", 0.6904, 0.1933, 0.5176], ["O", 0.5182, 0.6498, 0.3117], ["O", 0.4053, 0.5478, 0.6174], ["O", 0.8686, 0.5996, 0.662], ["Mg", 0.7447, 0.5073, 0.8152], ["Mg", 0.9883, 0.0319, 0.4993], ["Si", 0.0717, 0.3539, 0.4845], ["O", 0.6, 0.7142, 0.4673], ["N", 0.9609, 0.2143, 0.5212], ["Si", 0.6556, 0.8713, 0.4453], ["O", 0.6648, 0.9181, 0.7736], ["N", 0.4255, 0.5964, 0.7978], ["O", 0.7825, 0.0025, 0.4754], ["Si", 0.382, 0.8611, 0.2767], ["O", 0.6481, 0.301, 0.8776], ["Mg", 0.0754, 0.6828, 0.8624], ["Si", 0.9537, 0.5254, 0.3341], ["O", 0.5679, 0.4487, 0.6346], ["Si", 0.3081, 0.4083, 0.6555], ["O", 0.7292, 0.1263, 0.8416], ["Si", 0.6448, 0.6127, 0.3036], ["O", 0.3771, 0.1463, 0.2962], ["O", 0.1322, 0.382, 0.8024], ["N", 0.2928, 0.2477, 0.4267], ["O", 0.3164, 0.1931, 0.807], ["O", 0.7804, 0.7642, 0.2914], ["Mg", 0.3225, 0.5482, 0.2818], ["O", 0.6707, 0.8651, 0.3839], ["O", 0.1635, 0.4147, 0.6531], ["O", 0.4091, 0.7338, 0.5388], ["O", 0.7405, 0.1721, 0.3739], ["O", 0.6115, 0.8355, 0.2222], ["N", 0.0028, 0.4586, 0.4699], ["Si", 0.7857, 0.112, 0.5236], ["Mg", 0.7141, 0.6511, 0.5089], ["N", 0.6214, 0.6896, 0.7133], ["O", 0.7124, 0.3034, 0.6715], ["Si", 0.6113, 0.8386, 0.7151], ["O", 0.6532, 0.2192, 0.2831], ["Si", 0.4984, 0.5495, 0.7489], ["Mg", 0.2865, 0.7925, 0.7154], ["O", 0.0295, 0.7151, 0.4524], ["O", 0.4066, 0.1901, 0.7116], ["O", 0.558, 0.3111, 0.3885], ["O", 0.8384, 0.4719, 0.7565], ["Si", 0.2458, 0.0424, 0.7122], ["Si", 0.4147, 0.2045, 0.4197], ["O", 0.363, 0.4299, 0.7142], ["Si", 0.7995, 0.0684, 0.7968], ["Mg", 0.2492, 0.0177, 0.5758], ["O", 0.7097, 0.497, 0.4627], ["Mg", 0.03, 0.6919, 0.6109], ["Si", 0.5026, 0.1535, 0.2547], ["O", 0.9034, 0.829, 0.4982], ["H", 0.5702, 0.3606, 0.2223], ["H", 0.6433, 0.9168, 0.1998], ["H", 0.332, 0.4301, 0.1945], ["H", 0.5086, 0.781, 0.2192], ["H", 0.5939, 0.2891, 0.9089], ["H", 0.8649, 0.4346, 0.884], ["H", 0.7344, 0.9577, 0.8947], ["H", 0.438, 0.9348, 0.8839]]}, "definitions": "The barrier for holes is the channel's valence edge less the insulator's, and that for electrons is the insulator's conduction edge less the channel's. By our own rule, the glass's valence edge passes over one filled level for every 20 anions, which in oxides usually puts it 0.2 to 0.7 eV under the highest, and with nitrogen can put it further. Its conduction edge passes over up to as many empty levels that are spread over fewer than ten atoms.", "run_times": ["r²SCAN and HSE06 on the channel in our DFT code, 2 runs (3 to 12 atoms): 22 to 28 s each on 16 vCPUs (AMD EPYC, Intel Xeon).", "melt, quench and vibrations of the glass with PET-MAD, 6 runs (126 atoms): 2,773 to 2,915 s each on 4 vCPUs (AMD EPYC).", "r²SCAN relaxation of the glass in our DFT code, 6 runs (126 atoms): 111 to 414 s each on 16 vCPUs (AMD EPYC).", "levels of the glass in our DFT code, once with HSE06 and twice with dielectric-dependent PBE0, 6 runs (126 atoms): 285 to 457 s each on 16 vCPUs (AMD EPYC).", "melt and quench of the film with PET-MAD, 16 runs (148 atoms): 2,473 to 2,885 s each on 4 vCPUs (AMD EPYC).", "relaxation of the sheet on the film with PET-MAD and D3, 16 runs (184 atoms): 605 to 832 s each on 4 vCPUs (AMD EPYC).", "r²SCAN+rVV10 relaxation of the stack in our DFT code, 16 runs (184 atoms): 73 to 186 s each on 16 vCPUs (AMD EPYC, Intel Xeon)."]}